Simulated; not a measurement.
{"formula": "Hg2CdTe2Se", "space_group": "Cmc2_1", "property": "phonon spectrum", "method": {"name": "harmonic phonons by finite displacements in r²SCAN+rVV10", "program": "The DFT code for the forces and phonopy 4.13 for the dynamical matrices, with our own scripts for the force constants, their interpolation and the sums", "known_error": "In our tests on crystals that r²SCAN makes metals without moments, the entropy at 298 K was typically 2% from the measured one and at worst 13% too low (13 crystals), the highest optical frequency at Γ, without any longitudinal shift, typically 4% and at worst 14% (14), and the zone's boundary wasn't tested. Those tests had phonopy's usual interpolation, and not this one, which hasn't been tested against measurement. It's least sure for the softest sound waves, which it can make too stiff or too soft, and so for the displacements, above all in layers, chains or molecules."}, "notes": ["The force constants are from frozen waves at 6 distinct wavevectors, on a superlattice that is at least 14 Å across. The softest waves were calculated again with more k-points.", "The electrons are smeared by 0.15 eV, which weakens any anomaly that comes from the Fermi surface.", "The sums over the modes are given whether or not the crystal survives to each temperature, and leave out anharmonicity, thermal expansion and the electrons' part.", "The k-points can move a metal's low modes far: in our tests a denser mesh raised one by half in one metal, and made a large imaginary one real in another.", "An instability that the Fermi surface causes between the calculated wavevectors could be missed, as could a weak one to a uniform strain.", "The Debye temperature is that of a Debye spectrum with the same mean frequency, and can lie far from the usual one, which rests on the sound waves.", "Wavevectors q are in the reciprocal axes of the conventional cell.", "The values leave out spin–orbit coupling."], "caution": "Some of these results are doubtful; see the notes after them.", "structure": {"cell": {"a": 13.534, "b": 7.8, "c": 7.412}, "sites": [["Hg", "8b", 0.162, 0.1741, 0], ["Cd", "4a", 0, 0.3512, 0.4734], ["Te", "8b", 0.1625, 0.1696, 0.6183], ["Se", "4a", 0, 0.3384, 0.1166]], "relaxed_in": "r²SCAN+rVV10", "starting_structure": "a calculated one from the Alexandria database"}, "values": {"has_imaginary_modes": false, "highest_frequency_cm-1": 186, "optical_frequencies_at_gamma_cm-1": [17, 18, 23, 26, 28, 30, 34, 37, 38, 40, 86, 86, 87, 92, 103, 116, 119, 120, 125, 129, 130, 133, 133, 139, 140, 140, 144, 157, 163, 166, 172, 179, 186], "frequencies_at_zone_boundary_cm-1": {"q = (1, 0, 0)": [14, 18, 21, 22, 22, 24, 27, 28, 30, 34, 39, 40, 58, 67, 84, 87, 99, 104, 115, 120, 126, 128, 130, 130, 135, 137, 138, 142, 144, 146, 159, 163, 167, 172, 179, 186], "q = (1/2, 1/2, 0)": [15, 18, 20, 22, 22, 24, 27, 30, 30, 32, 38, 43, 60, 67, 84, 91, 91, 106, 121, 121, 125, 126, 129, 130, 133, 137, 138, 142, 144, 148, 157, 160, 163, 177, 180, 186], "q = (0, 0, 1/2)": [15, 15, 19, 19, 19, 19, 23, 23, 34, 34, 35, 35, 68, 68, 91, 91, 100, 100, 123, 123, 124, 124, 129, 129, 134, 134, 138, 138, 142, 142, 160, 160, 169, 169, 185, 185], "q = (1, 0, 1/2)": [18, 18, 20, 20, 23, 23, 30, 30, 32, 32, 36, 36, 80, 80, 81, 81, 99, 99, 124, 124, 128, 128, 129, 129, 134, 134, 141, 141, 144, 144, 160, 160, 167, 167, 183, 183], "q = (1/2, 1/2, 1/2)": [19, 19, 21, 21, 23, 23, 27, 27, 33, 33, 37, 37, 78, 78, 85, 85, 97, 97, 125, 125, 127, 127, 129, 129, 134, 134, 141, 141, 144, 144, 157, 157, 170, 170, 183, 183]}, "dispersion_cm-1": {"(ζ, 0, 0)": {"ζ = 0": [0, 0, 0, 17, 18, 23, 26, 28, 30, 34, 37, 38, 40, 86, 86, 87, 92, 103, 116, 119, 119, 125, 129, 130, 133, 133, 139, 140, 140, 144, 157, 163, 166, 172, 179, 186], "ζ = 1/2*": [13, 16, 17, 22, 24, 25, 25, 29, 30, 34, 35, 38, 41, 80, 84, 88, 96, 105, 116, 120, 124, 125, 130, 131, 132, 135, 139, 140, 144, 144, 157, 162, 165, 172, 179, 186], "ζ = 1": [14, 18, 21, 22, 22, 24, 27, 28, 30, 34, 39, 40, 58, 67, 84, 87, 99, 104, 115, 120, 126, 128, 130, 130, 135, 137, 138, 142, 144, 146, 159, 163, 167, 172, 179, 186]}, "(0, ζ, 0)": {"ζ = 0": [0, 0, 0, 17, 18, 23, 26, 28, 30, 34, 37, 38, 40, 86, 86, 87, 92, 103, 116, 119, 119, 125, 129, 130, 133, 133, 139, 140, 140, 144, 157, 163, 166, 172, 179, 186], "ζ = 1/2*": [17, 19, 20, 21, 23, 25, 25, 28, 30, 31, 37, 43, 58, 75, 79, 91, 92, 106, 121, 121, 124, 127, 130, 130, 134, 135, 139, 141, 142, 147, 158, 161, 162, 176, 180, 186], "ζ = 1": [14, 18, 21, 22, 22, 24, 27, 28, 30, 34, 39, 40, 58, 67, 84, 87, 99, 104, 115, 120, 126, 128, 130, 130, 135, 137, 138, 142, 144, 146, 159, 163, 167, 172, 179, 186]}, "(0, 0, ζ)": {"ζ = 0": [0, 0, 0, 17, 18, 23, 26, 28, 30, 34, 37, 38, 40, 86, 86, 87, 92, 103, 116, 119, 119, 125, 129, 130, 133, 133, 139, 140, 140, 144, 157, 163, 166, 172, 179, 186], "ζ = 1/4*": [12, 12, 19, 19, 21, 22, 26, 30, 30, 33, 36, 36, 41, 85, 89, 89, 96, 101, 121, 121, 123, 125, 128, 130, 132, 134, 139, 139, 140, 144, 158, 162, 167, 171, 182, 185], "ζ = 1/2": [15, 15, 19, 19, 19, 19, 23, 23, 34, 34, 35, 35, 68, 68, 91, 91, 100, 100, 123, 123, 124, 124, 129, 129, 134, 134, 138, 138, 142, 142, 160, 160, 169, 169, 185, 185]}}, "density_of_states": {"bin_width_cm-1": 10, "percent_of_modes": [0, 6, 17, 9, 1, 1, 1, 2, 5, 5, 2, 1, 13, 10, 9, 4, 5, 3, 5]}, "mean_frequency_cm-1": 95, "mean_frequency_by_element_cm-1": {"Hg": 58, "Cd": 95, "Te": 109, "Se": 144}, "debye_temperature_of_the_mean_frequency_K": 183, "widest_gap_cm-1": 9, "branch_groups": [{"branches": 18, "range_cm-1": [0, 106], "kinetic_energy_percent": {"Hg": 55, "Cd": 21, "Te": 18}}, {"branches": 12, "range_cm-1": [115, 148], "kinetic_energy_percent": {"Te": 71, "Hg": 15, "Cd": 10}}, {"branches": 6, "range_cm-1": [157, 186], "kinetic_energy_percent": {"Se": 73, "Cd": 17}}], "zero_point_energy_meV_per_atom": 17.8, "vibrational_free_energy_meV_per_atom": {"50 K": 15, "100 K": 4, "200 K": -32, "298 K": -79, "600 K": -269, "1000 K": -580}, "vibrational_entropy_J_per_K_mol_atoms": {"50 K": 13.7, "100 K": 25.9, "200 K": 41.5, "298 K": 51.1, "600 K": 68.3, "1000 K": 81.0}, "isochoric_heat_capacity_J_per_K_mol_atoms": {"50 K": 14.1, "100 K": 20.6, "200 K": 23.7, "298 K": 24.4, "600 K": 24.8, "1000 K": 24.9}, "isochoric_specific_heat_at_298_K_J_per_g_K": 0.172, "mean_on_site_force_constant_N_per_m": {"Hg": 63, "Cd": 79, "Te": 104, "Se": 108}, "rms_displacement_along_one_axis_at_298_K_Å": {"Hg": 0.207, "Cd": 0.166, "Te": 0.155, "Se": 0.143}, "rms_displacement_along_one_axis_at_0_K_Å": {"Hg": 0.05, "Cd": 0.05, "Te": 0.044, "Se": 0.047}, "rms_displacement_by_axis_at_298_K_Å": {"Hg": {"a": 0.2, "b": 0.211, "c": 0.211}, "Cd": {"a": 0.175, "b": 0.163, "c": 0.161}, "Te": {"a": 0.151, "b": 0.157, "c": 0.156}, "Se": {"a": 0.154, "b": 0.141, "c": 0.135}}}, "ground_state": {"method": "r²SCAN+rVV10", "program": "dft", "energy_above_hull_meV_per_atom": 36, "magnetic_order": "none"}, "notes_on_the_results": {"notes": ["For the interpolation, each force constant is shared among its pair's periodic images, with weights that fall as the seventh power of their distance, and the shares are then adjusted to meet Born and Huang's conditions of rotational invariance and zero stress. That leaves the modes at the superlattice's own wavevectors as they were calculated.", "The zone's boundary is listed only where a wave doubles the cell. The softest mode there has 74% of its kinetic energy on Hg and 21% on Te. Hg moves furthest.", "It's calculated as a metal, without LO–TO splitting, so if the real crystal has a gap, the top of each band of modes may be too low.", "The dispersion's lines are in the reciprocal axes of the conventional cell, and run from Γ up to the wave that doubles the primitive cell. A point with * is interpolated, which is least sure for the lowest branches, and can make a real mode imaginary, or an imaginary one real.", "The remaining notes are on the crystal's structure and ground state.", "The ground state's bands, in r²SCAN+rVV10, touch or overlap only slightly, and that functional can close a real gap."]}, "run_times": {"this_property": ["r²SCAN+rVV10 single point, 116 runs: from 31 s (12 atoms, 6×6×6 k-mesh) to 8.8 min (24 atoms, 240 k-points) on 16 vCPUs, summing to 5.0 h.", "phonopy, phonon spectrum and thermal properties from given force constants (12 atoms): 1 s on 4 vCPUs (AMD EPYC).", "phonopy, phonon spectrum and thermal properties from given force constants (12 atoms): 2 s on 1 vCPU (Intel Xeon).", "phonopy, phonon density of states from given force constants (12 atoms): 1 s on 1 vCPU (Intel Xeon).", "phonopy, phonon dispersion from given force constants (12 atoms): 1 s on 1 vCPU (Intel Xeon).", "Together these used 80 vCPU-hours."]}}